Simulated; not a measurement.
{"material": "amorphous Ti₃₉Nb₂₅Ge₁₈La₁₈ oxide", "family": "optical oxide films and glasses", "design": {"base": "Ti", "second": "Nb", "second_percent": 25, "third": "La", "third_percent": 18, "fourth": "Ge", "fourth_percent": 18}, "nominal_atomic_percent": {"Ge": 5.93, "La": 5.93, "Nb": 8.24, "O": 67.05, "Ti": 12.85}, "method": "The learned potential PET-MAD-S 1.6 cooled 6 melts of about 100 atoms (starting temperature 3500 to 4100 K) at 78 to 89 K/ps, with its pressure corrected to DFT's, to 45% of their starting temperature, and then to 300 K in a few ps. r²SCAN+rVV10 then relaxed each glass's atoms and volume at 0 K. Springs kept the hot anions from pairing. So fast a quench leaves more disorder than a real glass has, and the composition may really crystallise or unmix. VASP then calculated the cells in r²SCAN+rVV10 at one k-point, without spin. A cell counts as relaxed if no force is over 0.15 eV/Å. A learned potential proposes how the ions follow a strain or a field, and directions in which it slides are pinned. That can leave one cell's modulus a fifth too high. The moduli are Voigt's averages, an upper bound. Neighbours are counted within 1.32 times the cation's usual distance to its three nearest anions, and their means are over the cations. The mean bond length averages each kind of bond's median. The formation energy is from the elements' crystals and molecules, whose runs had their own cutoff and k-meshes, with no correction. The electrons' responses are plain r²SCAN's. The spectrum is of independent electrons on a finer mesh, with the empty bands raised by HSE06's shift. Tauc's line is fitted where α is 30,000 to 200,000 per cm, and no gap is given where it ends well below the cells' lowest transitions. The index is at 633 nm, from ε∞ in a finite field, with that spectrum's dispersion.", "check_against_measurements": {"summary": "Against measurements on dense films and bulk glasses of oxides and oxynitrides, this method's mean error, and its root-mean-square error in a change, were: density 1% low and 5% (45 cases); Young's modulus 18% low and 21% (29 cases); index 1% high and 3% (34 cases); dielectric constant κ 3% low and 37% (76 cases); Tauc gap 13% low and 23% (31 cases, and 1 with no value). Over amorphous materials of all sorts, they were 1% high and 2% for 50 bond lengths, and 1% high and 13% for 53 coordination numbers. No formation energy or thermal conductivity was compared.", "properties": {"density": {"bar": "met", "least_change_taken_as_resolved": "12%"}, "Young's modulus": {"bar": "missed, with an error in a change of 21% (23% among films), against a bar of 11% and 64% for predicting no change", "least_change_taken_as_resolved": "26%"}, "refractive index": {"bar": "missed, with an error in a change of 4.1% among films, against a bar of 3.5% and 19% for predicting no change", "least_change_taken_as_resolved": "7%"}, "dielectric constant κ": {"bar": "missed, with an error in a change of 37% (45% among films), against a bar of 15% and 90% for predicting no change", "least_change_taken_as_resolved": "57%"}, "Tauc gap": {"bar": "missed, with an error in a change of 23%, against a bar of 9% and 39% for predicting no change", "least_change_taken_as_resolved": "26%"}, "mean bond length": {"bar": "missed, with an error in a change of 2.7% among films, against a bar of 2% and 22% for predicting no change", "least_change_taken_as_resolved": "4%"}, "mean coordination number": {"bar": "missed, with an error in a change of 13% (15% among films), against a bar of 10% and 69% for predicting no change", "least_change_taken_as_resolved": "17%"}}}, "density_g_per_cm3": {"mean": 4.708, "standard_error": 0.044, "cells": 6}, "youngs_modulus_gpa": {"mean": 88.615, "standard_error": 2.268, "cells": 5}, "refractive_index": {"mean": 2.145, "standard_error": 0.019, "cells": 4}, "static_dielectric_constant": {"mean": 21.992, "standard_error": 0.8, "cells": 4}, "tauc_gap_ev": {"mean": 4.356, "standard_error": 0.07, "cells": 4}, "mean_coordination": {"mean": 5.756, "standard_error": 0.062, "cells": 6}, "mean_bond_length_angstrom": {"mean": 2.067, "standard_error": 0.007, "cells": 6}, "formation_energy_ev_per_atom": {"mean": -3.004, "standard_error": 0.006, "cells": 6}, "reuss_lower_bound_on_youngs_modulus_gpa": 73.934, "neighbours": {"Ge": {"O": {"number": 4.444, "median_distance_angstrom": 1.779}}, "La": {"O": {"number": 8.114, "median_distance_angstrom": 2.541}}, "Nb": {"O": {"number": 5.612, "median_distance_angstrom": 1.966}}, "O": {"Ge": {"number": 0.399, "median_distance_angstrom": 1.779}, "La": {"number": 0.708, "median_distance_angstrom": 2.541}, "Nb": {"number": 0.686, "median_distance_angstrom": 1.966}, "Ti": {"number": 1.035, "median_distance_angstrom": 1.92}}, "Ti": {"O": {"number": 5.39, "median_distance_angstrom": 1.92}}}, "spectrum": {"note": "Near and below the gap it includes the defect states that so fast a quench leaves.", "photon_energy_ev": [3.4, 3.9, 4.4, 4.9, 5.4, 5.9, 6.4, 6.9, 7.4], "epsilon_2": [0.0, 0.0, 0.078, 0.953, 2.872, 4.379, 4.982, 5.017, 4.977]}, "notes_on_the_results": {"remarks": ["Cell 2 gave no elastic constants. They came out unstable, which this method's noise can cause.", "HSE06's highest filled and lowest empty levels at Γ, which may be a defect's, lie 4.20, 4.45, 4.33, 4.39 eV apart in the cells. It puts the six levels on each side of the gap 1.17 eV further apart, on average, than r²SCAN does.", "Tauc's line is fitted to the cells' mean r²SCAN spectrum of independent electrons, raised by that much, where α is 30,000 to 200,000 cm⁻¹. α first reaches 10,000 cm⁻¹ at 4.50 eV and 100,000 cm⁻¹ at 4.95 eV.", "The cells' own indices are 2.190, 2.097, 2.146, 2.144, and those cells' mean density is 4.705 g/cm³."]}, "run_times": ["melt and quench on the learned potential PET-MAD-S 1.6 (with VASP's single points, to correct its pressure), 6 runs (97 to 101 atoms): 4,426 to 6,460 s each on 4 vCPUs (Intel Xeon).", "r²SCAN+rVV10 relaxation in VASP, 6 runs (97 to 101 atoms): 1,289 to 3,923 s each on 16 vCPUs (AMD EPYC, Intel Xeon).", "r²SCAN response to a field in VASP, 4 runs (97 to 100 atoms): 2,088 to 4,459 s each on 16 vCPUs (AMD EPYC, Intel Xeon).", "r²SCAN response to a field in VASP (again, by damped steps, as the Born charges had missed their sum rule), 2 runs (100 atoms): 3,821 to 3,973 s each on 16 vCPUs (AMD EPYC).", "r²SCAN+rVV10 force constants in VASP, 4 runs (97 to 100 atoms): 1,602 to 2,103 s each on 16 vCPUs (AMD EPYC, Intel Xeon).", "r²SCAN+rVV10 elastic constants in VASP, 5 runs (97 to 101 atoms): 2,853 to 4,546 s each on 16 vCPUs (AMD EPYC, Intel Xeon).", "HSE06 levels in VASP, 4 runs (97 to 100 atoms): 332 to 606 s each on 16 vCPUs (AMD EPYC, Intel Xeon).", "r²SCAN optical spectrum in VASP, 4 runs (97 to 100 atoms): 713 to 1,117 s each on 16 vCPUs (AMD EPYC, Intel Xeon).", "r²SCAN+rVV10 elastic constants in VASP, with no result: 3,439 s on 16 vCPUs (AMD EPYC)."]}